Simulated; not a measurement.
{"material": "amorphous Hf₄₅Al₂₆Zr₂₂Ti₇ oxide", "nominal_atomic_percent": {"Al": 9.06, "Hf": 15.68, "O": 65.16, "Ti": 2.44, "Zr": 7.67}, "how_its_cells_were_made": "The learned potential PET-MAD-S 1.6 cooled 6 melts of about 101 atoms (starting temperature 4000 to 4400 K) at 87 to 96 K/ps, with its pressure corrected to DFT's, to 45% of their starting temperature, and then to 300 K in a few ps. VASP, in r²SCAN+rVV10 without spin, then relaxed each glass's atoms and volume at 0 K. Springs kept the hot anions from pairing. So fast a quench leaves more disorder than a real glass has, and the composition may really crystallise or unmix.", "cell": "Number 4 of 6. One cell's values scatter about the glass's.", "atoms_in_the_cell": {"Al": 8, "Hf": 16, "O": 64, "Ti": 3, "Zr": 7}, "structure": {"method": "A learned potential's quench, last relaxed in r²SCAN+rVV10 by our DFT code.", "cubic_cell_side_angstrom": 10.506, "positions_angstrom": {"Al": [[7.24, 3.5, 7.1], [7.3, 6.3, 2.7], [3.93, 7.83, 5.99], [5.29, 3.99, 1.9], [3.37, 2.51, 5.5], [10.23, 3.45, 1.29], [2.4, 1.42, 8.21], [3.12, 10.3, 5.4]], "Hf": [[2.18, 6.03, 0.23], [1.38, 8.17, 7.84], [4.41, 7.25, 2.47], [5.13, 0.5, 2.86], [10.45, 4.82, 5.52], [7.9, 3.13, 3.48], [8.29, 10.2, 2.64], [9.7, 7.59, 10.3], [7.22, 9.89, 10.16], [0.34, 1.56, 4.0], [9.89, 7.93, 5.35], [3.57, 9.67, 0.14], [2.7, 4.73, 7.87], [6.74, 8.77, 5.28], [4.52, 2.31, 10.14], [10.3, 0.38, 10.43]], "O": [[2.03, 2.77, 4.44], [2.5, 8.86, 6.19], [3.7, 9.24, 2.42], [0.07, 9.19, 9.23], [2.02, 0.11, 4.01], [0.89, 2.49, 2.19], [4.36, 4.09, 3.56], [6.24, 6.24, 9.21], [4.55, 1.41, 4.76], [3.29, 2.95, 8.58], [5.75, 5.79, 1.86], [2.96, 8.73, 8.9], [7.46, 10.42, 6.53], [6.69, 0.07, 4.09], [4.68, 9.4, 5.18], [3.22, 6.66, 7.24], [0.97, 3.94, 7.05], [0.86, 7.68, 1.27], [9.81, 3.52, 4.14], [6.12, 2.4, 2.64], [8.44, 1.08, 0.96], [5.86, 2.19, 7.3], [5.55, 7.73, 6.86], [1.66, 10.18, 0.76], [6.47, 9.94, 1.64], [10.46, 10.43, 2.57], [2.86, 6.02, 2.24], [0.42, 6.66, 6.6], [8.79, 6.67, 1.77], [8.52, 3.68, 1.61], [9.97, 2.66, 10.25], [0.7, 1.12, 8.57], [1.34, 4.5, 9.48], [8.82, 1.36, 3.57], [3.51, 0.67, 9.3], [8.98, 9.28, 0.79], [8.03, 3.16, 8.68], [3.66, 5.56, 9.46], [3.79, 7.55, 0.48], [9.18, 5.77, 9.3], [6.32, 1.26, 9.91], [4.13, 6.75, 4.57], [0.8, 8.13, 3.8], [4.22, 0.97, 1.14], [6.39, 7.63, 3.53], [8.06, 8.16, 9.16], [8.86, 4.6, 6.9], [7.34, 2.68, 5.46], [2.79, 1.16, 6.53], [8.1, 7.63, 6.33], [6.12, 3.54, 0.3], [9.41, 6.22, 4.36], [5.44, 9.09, 9.73], [7.01, 4.95, 3.9], [0.73, 4.91, 1.43], [8.62, 8.97, 4.19], [6.36, 5.01, 6.79], [0.04, 9.31, 6.65], [1.31, 5.28, 4.08], [1.0, 6.92, 9.38], [3.81, 4.06, 6.18], [10.2, 1.51, 5.92], [8.66, 0.49, 9.11], [3.66, 3.6, 1.12]], "Ti": [[6.27, 1.23, 5.88], [1.47, 9.44, 2.56], [7.66, 2.5, 10.44]], "Zr": [[2.36, 3.99, 2.82], [9.54, 0.34, 7.3], [7.68, 6.42, 7.95], [10.06, 4.04, 8.65], [4.65, 7.31, 8.87], [5.23, 5.14, 5.1], [0.18, 6.45, 2.76]]}}, "density": {"method": "The volume that VASP's r²SCAN+rVV10 gave after the learned potential's quench.", "known_error": "It was 4% from the measured density (root mean square) in 45 oxide glasses and dense films.", "g_per_cm3": 6.98}, "thermal_conductivity": {"method": "Calculated by the harmonic theory of Allen and Feldman, in r²SCAN+rVV10 without spin, by our plane-wave PAW DFT code. That relaxed the cell's atoms again at its volume, to 0.003 eV/Å, and found its force constants by perturbation theory, at 500 eV and Γ. They were interpolated to 4×4×4 wavevectors, with the long-ranged forces of the Born charges. A mode's diffusivity sums its couplings to the others by the heat flux, and we gave that sum's delta function a Gaussian's standard deviation of 1.3 meV, which is four spacings of the lower half of the modes. The modes have Bose–Einstein statistics, and the structure is frozen at every temperature. Anharmonicity, the long free paths of sound waves, any electrons' heat and a film's interfaces are left out.", "known_error": "It usually reads low, and it failed its check on films. For about 55 bulk oxide glasses at room temperature, it gave a median 0.8 of the measured value, and 0.65 to 1.1 for eight in ten. About a quarter of those were measured as diffusivities, which we multiplied by our own heat capacities. For 19 oxide and nitride films the median was 0.8 too, but that range was 0.5 to 1.6, and it predicted the changes between one laboratory's films no better than assuming none. In–Zn and In–Ga–Zn oxides read 0.45 to 0.75, and no oxide of Hf or Zr could be checked. Other temperatures are nearly unchecked, and the cold values can be much lower still, as Si₃N₄'s was at 100 K.", "at_300_k_w_per_m_k": 0.924, "along_x_y_and_z_at_300_k_w_per_m_k": [0.919, 0.909, 0.943], "by_temperature_w_per_m_k": {"100 K": 0.413, "150 K": 0.597, "200 K": 0.74, "250 K": 0.846, "300 K": 0.924, "400 K": 1.02, "500 K": 1.08, "600 K": 1.11}}, "dielectric_response": {"method": "Perturbation theory in r²SCAN+rVV10 by our DFT code, on a shifted 2×2×2 mesh, with the ions' part from the harmonic modes at Γ. One soft mode can dominate that part in a cell.", "known_error": "These weren't themselves checked against measurements. In 356 oxide cells both constants were a median 2% above those of a method in VASP, whose static constant erred by about 25% against measured oxides. That one was 1.6 to 1.8 times too high for five of nine films with much La or Zr, and only 0.4 to 0.6 of the four highest measured constants, those of Nb₂O₅, SrTa₂O₆, LaLuO₃ and a bismuth borate.", "electronic_dielectric_constant": 4.26, "static_dielectric_constant": 19.5, "mean_born_charges_e": {"Al": 3.0, "Hf": 5.07, "O": -2.4, "Ti": 4.43, "Zr": 4.97}}, "run_times": ["r²SCAN+rVV10 relaxation, perturbation theory with a field and Allen–Feldman sums in our DFT code (98 atoms): 647 s on 16 vCPUs (AMD EPYC)."]}